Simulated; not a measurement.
{"formula": "BaAu2F12", "space_group": "P-43m", "property": "elastic stiffness", "method": {"name": "r²SCAN, from the stresses under small strains with the atoms relaxed, at 0 K", "program": "dft", "known_error": "In our tests of r²SCAN on semiconductors and insulators without moments, the bulk modulus was typically 6% from the measured one (167 crystals), and the shear modulus 4%, mostly too high (57)."}, "notes": ["The values leave out spin–orbit coupling.", "The remaining notes are on the crystal's structure and ground state.", "A real form can lie above another if it is made at high pressure or temperature. DFT can also misrank two forms, as r²SCAN puts rutile above anatase, and hcp Co above bcc.", "In our tests on compounds of Rh, Ir, Pd, Pt or Au with oxygen or a halogen, the gap in r²SCAN was typically 30 to 50% narrower than HSE06's, which may itself be too wide.", "With spin–orbit coupling a gap in r²SCAN is usually too narrow, so it needn't be nearer the real one than the gap without."], "caution": "Some of these results are doubtful; see the notes after them.", "values": {"bulk_modulus_GPa": null, "shear_modulus_GPa": null, "young_modulus_GPa": null, "poisson_ratio": null, "elastically_stable": null, "elastic_constants_GPa": null, "density_g_per_cm3": 4.66}, "structure": {"cell": {"a": 10.267}, "sites": [["Ba", "1a", 0, 0, 0], ["Ba", "3d", 0.5, 0, 0], ["Au", "4e", 0.2141, 0.2141, 0.2141], ["Au", "4e", 0.7164, 0.7164, 0.7164], ["F", "12i", 0.0858, 0.0858, 0.2654], ["F", "12i", 0.1578, 0.1578, 0.6496], ["F", "12i", 0.3356, 0.3356, 0.1507], ["F", "12i", 0.4049, 0.4049, 0.7804]], "relaxed_in": "r²SCAN", "starting_structure": "a measured one from the Crystallography Open Database"}, "ground_state": {"method": "r²SCAN", "program": "dft", "energy_above_hull_meV_per_atom": 39, "magnetic_order": "none"}, "notes_on_the_results": {"notes": ["A strain of about 1% moves atoms by up to 2.74 Å, and that cell ends about 27 meV per atom below the relaxed crystal. So the crystal is unstable, or only a small barrier keeps it from a lower structure, and there are no reliable elastic constants. Atoms of the site F2, counting that element's sites in the structure's order, move furthest, one of them roughly along b, under the strain ε₂ = −1%, ε₅ = +1.5%.", "A linear fit to the stresses all the same gives, in GPa, C₁₁ = 19.1, C₁₂ = 6.6, C₄₄ = −7.1 (atoms relaxed under strains of about 1%). By those the crystal would be mechanically unstable, but such a fit can't show that it is. These numbers may be far off, and don't count as results.", "That fit includes the lower structure's stress, so its numbers aren't this crystal's.", "The remaining notes are on the crystal's structure and ground state.", "The crystal's relaxation moved far from the starting structure.", "Its volume ends 12% larger than in the measured structure from which it began, which is beyond the usual error.", "The crystal lies 39 meV per atom above another structure of this formula, one built by analogy with a form of BaSb₂F₁₂, in space group P1.", "The ground state's band edges weren't searched for again with spin–orbit coupling, so its gap with that may be too wide."]}, "run_times": {"this_property": ["r²SCAN relaxation in a fixed cell for the elastic constants, 2 runs (60 atoms, 3×3×3 k-mesh): 9.2 min (20 steps) and 9.4 min (21 steps) on 16 vCPUs (AMD EPYC)."]}}